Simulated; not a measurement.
{"formula": "Co2NiRhAl4", "space_group": "R-3m", "property": "relaxed structure and formation energy", "method": {"name": "r²SCAN", "program": "dft", "known_error": "On magnetic metals in our tests, it missed measured formation enthalpies by 0.08 eV per atom and volumes by 2% on average. Its competing phases and elements may have used any of our builds. Put on one zero, their energies agreed within 0.13 meV per atom in nine of ten, but about one magnetic run in fifty ended in another state."}, "notes": ["A learned potential took the relaxation's first steps, and DFT finished it. No distortion of lower symmetry was looked for, except any that an order of spins or orbitals brings, so the crystal may be unstable against one.", "The hull is built from a list of measured and predicted phases of these elements, in the same method. Most of those were relaxed by a learned potential and then loosely by DFT, which in a few left the potential's cell as it was.", "In our tests the cohesive energies of 22 transition metals missed by 0.4 eV per atom on average, and a compound carries its elements' errors in proportion.", "The states at the Fermi level are averaged over about 0.1 eV.", "A label such as Al1 counts that element's sites, in the structure's order.", "Our list of phases has no other structure of this formula, so none was compared.", "r²SCAN puts the magnetic metals Cr, Fe and Co too low in energy beside many of their compounds, so one that has been made can seem unstable, most of all where that element is among its competing phases. In our tests, the formation energies of CoSb, Co₂P, Zr₂Co, HfCo₂, FeGe, FeSi and Cr₃Si lay about 0.1 to 0.2 eV per atom above measured ones, but those of Pt's alloys with Cr or Fe (CrPt₃, FePt, FePt₃ and Fe₃Pt) lay about as far below.", "r²SCAN can give a metal moments that are too large, or that the real one lacks, and can choose the wrong order."], "caution": "Some of these results are doubtful; see the notes after them.", "structure": {"cell": {"a": 4.096, "c": 20.085}, "sites": [["Co", "6c", 0, 0, 0.2512], ["Ni", "3a", 0, 0, 0], ["Rh", "3b", 0, 0, 0.5], ["Al", "6c", 0, 0, 0.1236], ["Al", "6c", 0, 0, 0.3738]], "relaxed_in": "r²SCAN", "before_relaxation": {"source": "a calculated one from the Alexandria database", "space_group": "R-3m", "cell": {"a": 4.116, "c": 20.178}, "sites": [["Co", "6c", 0, 0, 0.2507], ["Ni", "3a", 0, 0, 0], ["Rh", "3b", 0, 0, 0.5], ["Al", "6c", 0, 0, 0.123], ["Al", "6c", 0, 0, 0.3733]]}}, "values": {"formation_energy_eV_per_atom": -0.72, "energy_above_hull_meV_per_atom": 13, "cohesive_energy_eV_per_atom": 4.96, "band_gap_eV": 0.0, "states_at_fermi_level_per_eV_per_atom": 0.21, "unenhanced_sommerfeld_coefficient_mJ_per_K2_per_mol_of_atoms": 0.49, "density_g_per_cm3": 6.61, "volume_Å3_per_atom": 12.16, "magnetic_order": "antiferromagnetic", "kind_of_order_is_decided_in_this_method": true, "net_moment_μB_per_formula_unit": 0.0, "dimensions_of_bonding": 3, "is_polar": false, "nearest_neighbours_Å": {"Co–Al": 2.46, "Ni–Al": 2.48, "Rh–Al": 2.52}, "neighbours": {"Co": "8 Al (1 at 2.46, 6 at 2.51 and 1 at 2.56 Å), 3 Ni at 2.88 Å and 3 Rh at 2.91 Å", "Ni": "8 Al (2 at 2.48 and 6 at 2.50 Å) and 6 Co at 2.88 Å", "Rh": "8 Al (6 at 2.52 and 2 at 2.53 Å) and 6 Co at 2.91 Å", "Al1": "1 Ni at 2.48 Å, 4 Co (3 at 2.51 and 1 at 2.56 Å), 3 Rh at 2.52 Å and 6 Al (3 at 2.89 and 3 at 2.93 Å)", "Al2": "4 Co (1 at 2.46 and 3 at 2.51 Å), 3 Ni at 2.50 Å, 1 Rh at 2.53 Å and 6 Al (3 at 2.87 and 3 at 2.89 Å)"}, "lowest_mixture_of_other_formulas": [{"formula": "CoNiAl2", "space_group": "Fm-3m", "share_of_atoms": 0.5, "formation_energy_eV_per_atom": -0.613, "structure_is_by_analogy": true}, {"formula": "CoAl", "space_group": "Pm-3m", "share_of_atoms": 0.25, "formation_energy_eV_per_atom": -0.537, "structure_is_from": "the Materials Project"}, {"formula": "RhAl", "space_group": "Pm-3m", "share_of_atoms": 0.25, "formation_energy_eV_per_atom": -1.167, "structure_is_from": "the Materials Project"}], "energy_above_that_mixture_meV_per_atom": 13}, "notes_on_the_results": {"notes": ["The formation energy is relative to ferromagnetic fcc Co (lower in r²SCAN than its usual form), ferromagnetic fcc Ni, fcc Rh and fcc Al.", "In its magnetic order, a distortion strains the crystal by up to 0.4%, which is averaged out in the structure that is given.", "Its electrons could fill whole bands, but these overlap the next by at least 1.64 eV."]}, "run_times": {"relaxation_and_ground_state": ["The learned potential PET-OMat, first guess at the structure, which DFT may not use (8 atoms): 11 s on 4 vCPUs (AMD EPYC).", "r²SCAN single point, 9 runs: from 6 s (8 atoms, 392 k-points, spin-polarised, light settings) to 44 s (16 atoms, 196 k-points, spin-polarised, light settings) on 4 vCPUs, summing to 2.9 min.", "r²SCAN single point, 5 runs (16 atoms, spin-polarised): from 7 s (196 k-points, light settings) to 15 s (432 k-points) on 16 vCPUs (AMD EPYC), summing to 53 s.", "r²SCAN relaxation, 2 runs (spin-polarised, 5 steps): 10 s (8 atoms, 500 k-points) and 26 s (16 atoms, 224 k-points) on 16 vCPUs (AMD EPYC).", "r²SCAN single point with band energies (16 atoms, 432 k-points, bands at 298 k-points, spin-polarised): 28 s on 16 vCPUs (AMD EPYC).", "Together these used 43 vCPU-minutes."]}}